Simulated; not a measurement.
{"step": "Si–H + H′₂ → Si–H′ + HH′", "site": "a dangling bond on Si, backed by three O", "place": "4.3 Å into the amorphous SiO₂ from interface 2, Si(110) under SiO₂", "stack": "SiO₂ on Si(110)", "series": ["a molecule that takes the H off one passivated site (at H127, a dangling bond on Si, backed by three O) in a stack of SiO₂ on Si(110), by the molecule", "the step X–H + H′₂ → X–H′ + HH′ (X is the site's own atom), at the dangling bonds in a stack of SiO₂ on Si(110)", "X–H + H′₂ → X–H′ + HH′ (X is the site's own atom), at the dangling bond that H127 leaves in a stack of SiO₂ on Si(110), and in stacks of the same bonding, by the channel's share of Ge"], "model": "The clean cell has 231 atoms and is 10.9 × 11.5 Å in the plane. It repeats 19 Å of Si and 12 Å of amorphous SiO₂, with no vacuum. In the plane the Si has r²SCAN's lattice constant (a = 5.444 Å). The film is one small, fully bonded network of about 2.3 g/cm³, which stands in for the glass. The channel's atoms with one, two and three bonds to O number 10, 1 and 0 at interface 1, and 10, 0 and 0 at interface 2. The cell is one of 48 networks that were annealed by switching bonds under a model of springs, with six H atoms on chosen sorts of site. The learned potential PET-MAD relaxed the lowest, and r²SCAN chose among eight for a low energy, a clean gap, a small field in the channel and a usual density. The cell was aged until 47 anneals and pushes with PET-MAD proposed nothing that r²SCAN put 0.01 eV lower. r²SCAN then relaxed its atoms and its period. A real interface has many local structures, and this is only one.", "method": "Plane-wave PAW DFT in our DFT code, with waves that fade out about a cutoff of 510 eV and end at 561, the one k-point (¼, ¼, ¼) and 0.01 eV of Gaussian smearing. A model of springs sketched routes for this step, with its possible partners and the sides from which they meet. A learned potential followed those, and proposed 2 routes. The meta-GGA r²SCAN took a single point at each one's top, and relaxed the ends of the lowest 1, with all atoms free in a fixed lattice. It ran a climbing-image nudged elastic band of five inner images on 1 of them. The screened hybrid HSE06 then relaxed that route's ends and band again. The values in the double range-separated hybrid HISS are single points on HSE06's structures. The values in r²SCAN+rVV10 and the GGA RPBE are single points on r²SCAN's structures. The periodic images of each stage's fitted dipole are removed by this study's own model of layered dielectrics. Every functional's start, top and end were solved with a search for lower electronic states. This is one step at one site of one model, and another mechanism can be lower. The energies have no vibrations, tunnelling or temperature.", "known_errors": "Against 10 measured activation energies of H₂'s reaction with dangling bonds and of the H's loss, with zero-point terms, HSE06 was 0.35 eV off on average (16% of their size). That missed our marks, but beat predicting no change between like cases. The others' mean misses were: HISS 0.36 eV (17%), r²SCAN 0.39 eV (18%). At the Si and Ge of a channel, its barriers counted from H₂ in the gas were on average 0.33 eV too low (21%), and its energies to free an H atom 0.48 eV too high (18%). Some of the measured barriers count from H₂ dissolved in the oxide, which could move that first error by 0.1 eV (6%) either way. Those are all in Si, SiGe, SiC or SiO₂, and no other material's, passivant's or step's energy was checked. In 162 cases drawn at random, a wider search from another seed found a top over 0.1 eV lower in r²SCAN for 11, by up to 1.05 eV (65% of its barrier). In 124 cases, VASP's r²SCAN barrier on the same structures differed by 0.01 eV on average (0.9%).", "notes": ["In HSE06 the program warned that the band's barrier is doubtful.", "In HSE06 the top wasn't confirmed as a saddle point of first order."], "conventions": "The reaction energy is the end's less the start's. Each is this route's own local minimum, with the reactants or the products side by side, and their lowest form can lie well under it. Atoms keep their numbers in the clean stack, but for added ones and the site's own H, which follow those, and z runs across the layers. Each near atom is given in one periodic image, so a bond may cross the cell's edge. An IAO charge is an atom's charge in our DFT code's intrinsic atomic orbitals.", "bonds_in_HSE06": {"broken": ["Si126–H232", "H233–H234"], "formed": ["Si126–H233", "H232–H234"]}, "barrier_eV": {"HSE06": 2.46, "HISS": 2.63, "r²SCAN": 2.42, "r²SCAN+rVV10": 2.41, "RPBE": 2.33}, "reverse_barrier_eV": {"HSE06": 2.56, "HISS": 2.73, "r²SCAN": 2.5, "r²SCAN+rVV10": 2.5, "RPBE": 2.48}, "reaction_energy_eV": {"HSE06": -0.1, "HISS": -0.09, "r²SCAN": -0.09, "r²SCAN+rVV10": -0.09, "RPBE": -0.14}, "eV over the neutral passivated site alone and H₂ in the gas": {"start": {"HSE06": 0.27, "HISS": 0.23, "r²SCAN": 0.2, "r²SCAN+rVV10": 0.1, "RPBE": 0.54}, "top": {"HSE06": 2.73, "HISS": 2.86, "r²SCAN": 2.62, "r²SCAN+rVV10": 2.51, "RPBE": 2.87}, "end": {"HSE06": 0.17, "HISS": 0.13, "r²SCAN": 0.11, "r²SCAN+rVV10": 0.02, "RPBE": 0.39}}, "agreement_of_the_functionals": {"spread_of_the_barrier": "0.30 eV, or 12% of HSE06's barrier", "all_give_the_reaction_energy_one_sign": true}, "paths": {"HSE06": {"distance_along_it_angstrom": [0.0, 2.16, 4.94, 7.19, 9.35, 10.63, 12.22], "uncorrected_energy_eV": [0.0, 0.16, 2.46, 0.09, -0.06, -0.07, -0.1], "lengths_angstrom": {"Si126–H232": [1.46, 1.46, 1.65, 2.73, 3.76, 3.63, 3.59], "Si126–H233": [3.04, 2.79, 1.69, 1.46, 1.46, 1.46, 1.46], "H232–H234": [2.45, 2.15, 1.11, 0.74, 0.74, 0.74, 0.74], "H233–H234": [0.74, 0.74, 1.02, 2.32, 3.31, 3.35, 3.28]}}, "r²SCAN": {"distance_along_it_angstrom": [0.0, 1.91, 3.69, 5.64, 7.18, 8.67, 10.22], "uncorrected_energy_eV": [0.0, 0.13, 0.31, 2.42, 0.23, 0.03, -0.09], "lengths_angstrom": {"Si126–H232": [1.46, 1.46, 1.45, 1.65, 2.56, 2.83, 3.55], "Si126–H233": [3.04, 2.96, 2.78, 1.7, 1.46, 1.46, 1.46], "H232–H234": [2.49, 2.06, 1.97, 1.11, 0.74, 0.74, 0.74], "H233–H234": [0.74, 0.74, 0.74, 1.03, 2.02, 2.6, 3.18]}}}, "hydrogen's_vibrations_in_r²SCAN": {"moving_atoms_with_all_others_held": ["H232", "H233", "H234"], "harmonic_modes_per_cm": {"start": [168, 268, 323, 357, 507, 820, 878, 2321, 4468], "top": ["1371i", 376, 727, 855, 1302, 1343, 1722, 1969, 2106], "end": [275, 309, 323, 393, 439, 822, 850, 2297, 4414]}, "zero_point_energy_to_add_eV": {"barrier": {"H": 0.018, "D": 0.013}, "reverse_barrier": {"H": 0.017, "D": 0.012}, "reaction_energy": {"H": 0.001, "D": 0.001}}}, "rates": {"about": "Estimates as (kT/h) exp(−barrier/kT), with any zero-point term above, and with no entropy or tunnelling. They are for atoms that already lie as at that end, so the supply of a reactant isn't in them. A barrier under 0.15 eV has none, nor has a path with no top between its ends, or an end that is held or that lies over a dip. The isotope ratio is from the harmonic partition functions of the modes above. An error of 0.1 eV is a factor of 18 at 125 °C, and of 6 at 400 °C.", "forward at 125 °C": {"log10_per_second": {"HSE06": -18.4, "HISS": -20.6, "r²SCAN": -17.9, "r²SCAN+rVV10": -17.8, "RPBE": -16.8}, "spread_in_decades": 3.8, "rate_over_that_with_D_for_every_moving_H": 1.8}, "forward at 400 °C": {"log10_per_second": {"HSE06": -5.4, "HISS": -6.7, "r²SCAN": -5.1, "r²SCAN+rVV10": -5.0, "RPBE": -4.4}, "spread_in_decades": 2.3, "rate_over_that_with_D_for_every_moving_H": 1.9}, "reverse at 125 °C": {"log10_per_second": {"HSE06": -19.7, "HISS": -21.9, "r²SCAN": -18.9, "r²SCAN+rVV10": -18.9, "RPBE": -18.7}, "spread_in_decades": 3.2, "rate_over_that_with_D_for_every_moving_H": 1.7}, "reverse at 400 °C": {"log10_per_second": {"HSE06": -6.1, "HISS": -7.4, "r²SCAN": -5.7, "r²SCAN+rVV10": -5.7, "RPBE": -5.5}, "spread_in_decades": 1.9, "rate_over_that_with_D_for_every_moving_H": 1.9}}, "electrons_in_HSE06": {"gap of Si, eV": 1.13, "start": {"iao_charges": {"H232": -0.16, "H233": -0.01, "H234": 0.01, "Si126": 1.58}}, "top": {"iao_charges": {"H232": -0.19, "H233": -0.12, "H234": 0.15, "Si126": 1.58}, "localised orbitals over the valence edge of Si": [{"eV": -1.8, "spin": "both", "filling": 1.0, "largest_shares": {"H232": 0.28, "H233": 0.21, "O204": 0.07, "O208": 0.06}}]}, "end": {"iao_charges": {"H232": 0.02, "H233": -0.17, "H234": -0.03, "Si126": 1.58}}}, "ends_in_HSE06": {"start": [{"atom": "H232", "bonds_angstrom": {"Si126": 1.458}}, {"atom": "H233", "bonds_angstrom": {"H234": 0.739}}, {"atom": "H234", "bonds_angstrom": {"H233": 0.739}}, {"atom": "Si126", "bonds_angstrom": {"H232": 1.458, "O208": 1.6, "O172": 1.615, "O204": 1.63}, "bond_angles_degrees": [107.0, 107.8, 109.0, 110.0, 111.4, 111.6]}], "end": [{"atom": "H232", "bonds_angstrom": {"H234": 0.743}}, {"atom": "H233", "bonds_angstrom": {"Si126": 1.462}}, {"atom": "H234", "bonds_angstrom": {"H232": 0.743}}, {"atom": "Si126", "bonds_angstrom": {"H233": 1.462, "O208": 1.599, "O172": 1.614, "O204": 1.628}, "bond_angles_degrees": [107.4, 107.5, 110.0, 110.0, 110.0, 111.9]}]}, "near_atoms_in_HSE06_angstrom": {"start": {"H234": [-2.35, -0.16, -1.22], "H233": [-1.89, -0.33, -1.77], "H232": [-0.27, -0.12, 0.07], "Si126": [-0.24, -1.52, 0.5], "O164": [1.1, 1.97, 1.11], "O172": [0.47, -1.6, 1.94], "O204": [0.55, -2.46, -0.57], "O208": [-1.72, -2.11, 0.66], "O194": [-0.01, -1.23, -2.78], "O206": [-1.71, 2.49, -1.51], "O190": [1.96, 0.47, -2.76], "Si139": [0.19, -2.67, -2.13], "O212": [2.84, -0.4, 2.06], "Si143": [1.92, -1.62, 2.6], "O201": [3.07, 1.71, -0.76], "Si132": [0.64, 0.01, -3.55], "O180": [-0.46, 1.18, -3.53], "Si141": [-0.99, 2.59, -2.96], "Si138": [3.13, 1.48, -2.37], "O162": [-3.78, 1.85, -0.02], "Si147": [-2.96, -3.1, 0.75], "O210": [-1.22, -3.45, -2.29], "Si158": [-3.16, 2.98, -0.99], "O199": [2.68, -3.0, 2.22], "O215": [-4.17, -2.36, -0.03], "O167": [-4.55, -0.64, -2.06], "Si152": [4.41, -0.29, 2.45], "Si140": [-4.71, -2.17, -1.55], "O211": [5.23, 0.45, 1.28], "O128": [4.6, -2.48, -1.66], "H129": [4.24, -3.37, -1.66], "O223": [-3.98, 1.23, -3.92]}, "top, those over 0.1 Å from the start": {"H234": [0.0, 0.0, 0.0], "H233": [-0.99, -0.07, 0.23], "H232": [1.02, -0.44, -0.08], "Si126": [-0.13, -1.51, 0.44], "O204": [0.53, -2.59, -0.6], "O208": [-1.61, -2.17, 0.6], "O215": [-4.08, -2.34, -0.07], "O167": [-4.34, -0.61, -2.12], "Si140": [-4.62, -2.12, -1.58], "O128": [4.66, -2.31, -1.66], "H129": [4.25, -3.17, -1.69]}, "end, those over 0.1 Å from the start": {"H234": [2.87, -0.78, -0.32], "H233": [-0.33, -0.15, -0.08], "H232": [3.14, -1.36, -0.7], "O172": [0.46, -1.52, 1.89], "O210": [-1.17, -3.53, -2.32], "O167": [-4.42, -0.63, -2.08], "Si140": [-4.63, -2.17, -1.61], "O128": [4.7, -2.52, -1.81], "H129": [4.43, -3.41, -2.0]}}, "run_times": ["r²SCAN relaxation in our DFT code (231 atoms): 48 s on 16 vCPUs (AMD EPYC).", "r²SCAN single point with a search for lower states in our DFT code, 4 runs (231 to 233 atoms): 88 to 117 s each on 16 vCPUs (AMD EPYC).", "sketches of the reaction's routes from a model of springs: 5 s on 2 vCPUs (AMD EPYC).", "searches for saddles and their ends with a learned potential, and not DFT (233 atoms): 93 s on one shared H100.", "r²SCAN single point in our DFT code, 2 runs (233 atoms): 32 to 45 s each on 16 vCPUs (AMD EPYC, Intel Xeon 6975P-C).", "r²SCAN relaxation of a reaction's end in our DFT code, 2 runs (233 atoms): 137 to 233 s each on 16 vCPUs (AMD EPYC 9755, Intel Xeon).", "r²SCAN elastic band in our DFT code (233 atoms): 2,505 s on 16 vCPUs (Intel Xeon).", "HSE06 relaxation in our DFT code (231 atoms): 241 s on 16 vCPUs (AMD EPYC).", "HSE06 single point with a search for lower states in our DFT code (231 atoms): 36 s on one H100.", "HSE06 relaxation of a reaction's end in our DFT code, 2 runs (233 atoms): 465 to 592 s each on 16 vCPUs (Intel Xeon).", "HSE06 elastic band in our DFT code (233 atoms): 3,457 s on 32 vCPUs (AMD EPYC).", "HSE06 single point with a search for lower states in our DFT code, 3 runs (233 atoms): 563 to 962 s each on 32 vCPUs (Intel Xeon).", "HISS single point with a search for lower states in our DFT code, 3 runs (233 atoms): 593 to 891 s each on 32 vCPUs (AMD EPYC, AMD EPYC 9755, Intel Xeon).", "HISS single point with a search for lower states in our DFT code (231 atoms): 59 s on one H100.", "RPBE single point with a search for lower states in our DFT code, 4 runs (231 to 233 atoms): 56 to 164 s each on 16 vCPUs (AMD EPYC, Intel Xeon).", "r²SCAN+rVV10 single point with a search for lower states in our DFT code, 4 runs (231 to 233 atoms): 77 to 298 s each on 16 vCPUs (AMD EPYC, Intel Xeon).", "r²SCAN displacements of hydrogen in our DFT code, 3 runs (233 atoms): 549 to 672 s each on 16 vCPUs (Intel Xeon)."]}